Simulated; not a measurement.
{"formula": "CoMo2S4", "space_group": "C2/c", "property": "effective masses", "method": {"name": "r²SCAN without spin–orbit coupling or phonons, as the bare bands' conductivity masses, averaged over each edge's carriers at 300 K", "program": "The DFT code and BoltzTraP2 26.3.1", "known_error": "Our tests don't cover masses that fail their checks, or that are from a gap under 0.1 eV."}, "notes": ["Carrier masses, by BoltzTraP2 on the DFT code's bands in r²SCAN without spin–orbit coupling, whose gap is 0.09 eV. They are averaged over the carriers in all of a band edge's valleys at 300 K, with one relaxation time. Below, k is in the reciprocal axes of the conventional cell. The figures in these notes are only a guide, and aren't given as values.", "The remaining notes are on the crystal's structure and ground state.", "A measured crystal that otherwise matches it is reported with a distortion to a lower symmetry, which the calculated one lacks.", "r²SCAN's large moments can open a gap in a chalcogenide or pnictide of Fe, Co or Ni that is really a metal, as FeSe is, though a real gap may also be over twice as wide.", "r²SCAN can choose the wrong magnetic order, or give one to a crystal that really has none.", "r²SCAN puts the magnetic metals Cr, Fe and Co too low in energy beside many of their compounds, so this crystal's energy above the hull may be too high."], "caution": "Some of these results are doubtful; see the notes after them.", "values": {"electron_mass_mₑ": null, "hole_mass_mₑ": null}, "structure": {"cell": {"a": 11.877, "b": 6.583, "c": 12.806, "beta": 115.98}, "sites": [["Co", "8f", 0.2395, 0.1257, 0.2466], ["Mo", "8f", 0.0912, 0.1528, 0.9928], ["Mo", "8f", 0.0993, 0.4014, 0.494], ["S", "8f", 0.0189, 0.1279, 0.1363], ["S", "8f", 0.0408, 0.3809, 0.6497], ["S", "8f", 0.2334, 0.131, 0.884], ["S", "8f", 0.2467, 0.38, 0.3935]], "relaxed_in": "r²SCAN", "starting_structure": "a measured one from the Crystallography Open Database"}, "ground_state": {"method": "r²SCAN", "program": "dft", "energy_above_hull_meV_per_atom": 75, "magnetic_order": "antiferromagnetic"}, "notes_on_the_results": {"notes": ["Electrons, whose edge lies at a point near k = (0.41, 0, −0.66): 0.72 mₑ at 11° from [101], 3.18 at 6° from [10−1] and 5.00 along b, with a harmonic mean of 1.57. Their density-of-states mass, with all bands and valleys, is 2.58 mₑ. At the edge's own wavevector, the next band of its spin lies 0.37 eV higher. Among the states within 0.1 eV of the edge, that vertical distance falls to about 0.21 eV.", "Holes, whose edge lies at Γ: 1.32 mₑ at 2° from [101], 2.76 at 3° from [10−1] and 2.80 along b, with a harmonic mean of 2.03. Their density-of-states mass, with all bands and valleys, is 1.72 mₑ. At the edge's own wavevector, the next band of its spin lies 0.19 eV lower. Among the states within 0.1 eV of the edge, that vertical distance falls to about 0.07 eV.", "With a gap under 0.1 eV the masses are unsure, since a slight error in the levels could close it, or change a light mass greatly.", "The remaining notes are on the crystal's structure and ground state.", "The crystal's relaxation began in space group Cc with 28 atoms in the primitive cell, and ended within 0.03 Å of the higher symmetry of space group C2/c."]}, "run_times": {"this_property": ["r²SCAN single point with band energies, 7 runs (28 atoms, 240 k-points, spin-polarised): from 97 s (bands at 1 k-point) to 6.2 min (bands at 320 k-points) on 16 vCPUs, summing to 30 min.", "BoltzTraP2, band interpolation and Boltzmann transport (28 atoms, 14 bands, 575 irreducible k-points): 20 s on 4 vCPUs (Intel Xeon).", "Together these used 8.1 vCPU-hours."]}}